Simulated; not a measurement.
{"property": "capture of carriers at a defect's level", "host": "α-quartz SiO₂", "formula": "SiO2", "space_group": "P3_221", "defect": "Pd on a site of Si", "symbol": "Pd_Si", "level": "(-2/-3)", "series": ["Capture at the levels of Pd_Si in α-quartz SiO₂", "Capture at the (-2/-3) level of Pd_Si in α-quartz SiO₂, alone and with a neighbouring defect", "Capture at the (-2/-3) level of defects on a site of Si in α-quartz SiO₂", "Capture at the (-2/-3) level of Pd on a cation's site, in several hosts"], "method": "Every value is calculated by DFT, and not measured, in our plane-wave PAW DFT code. Each is under its method's name: the screened hybrid HSE06; DD-r²SCAN, which is r²SCAN with a share of 1/ε∞ = 0.417 of unscreened exact exchange; the middle-range hybrid HISS; or plain r²SCAN, whose gap is too narrow. The cell has 144 sites, on r²SCAN's lattice, with one mean-value k-point and smooth cutoffs centred on 510 eV (HSE06 and HISS) and 540 eV (DD-r²SCAN and r²SCAN). Each charge's start came from a search of many sites, shapes and spins in r²SCAN and HSE06. HSE06 relaxed those starts. To find two states that a downhill path joins, one charge's structure is then given the other charge and relaxed. Each method relaxed both states at those spins, and followed each along the line through the minima, with closed shells kept unpolarised. Lower electronic states were searched for at both minima's structures, and not at the other points. The points take a looser SCF tolerance than the default, which moved a test's energy by under 0.2 meV. Where the carrier leaves its orbital on the defect, the difference of the two curves is extended as a straight line. Levels have Kumagai and Oba's correction (Phys. Rev. B 89, 195205), and count from that method's own band edges. The ions beyond the cell are added, as a second vibration that a point charge displaces, to the relaxation energies, Huang–Rhys factors, light, barriers and cross-sections. Cross-sections follow Alkauskas, Yan and Van de Walle (Phys. Rev. B 90, 075202), on each method's anharmonic curves. All take HSE06's electron–phonon coupling with the bands within 26 meV of the edge, uncorrected for the cell's charge, and a point charge's Sommerfeld factor at HSE06's harmonic mean mass. That analysis is by our own code. There is no spin–orbit coupling, dispersion term, vibrational entropy or narrowing of the gap by vibrations.", "lab_check": {"result": "This kind missed most of the marks that were set before it was compared with measurements. Only its levels passed. The figures are HSE06's, mostly for Si, Ge and GaN, and no gate oxide or silicon nitride was checked.", "levels": "Passed in HSE06 and DD-r²SCAN, and missed in the other two. 55 of 57 were found, and missed by 0.13 eV on average (10% of the gap), and by up to 0.67. DD-r²SCAN's missed by 0.13, HISS's by 0.18 and r²SCAN's by 0.28. Differences within a host missed by 0.14 eV, which is 90% of their mean size, though those over 0.2 eV had the right sign in 93% of pairs. The only three in oxides (Ga₂O₃ and ZnO) were all about 0.4 eV too shallow (34 to 71% of their depth). HSE06's gaps of GaN and AlN are 8% too narrow, and the other hybrids' 5 to 16% too wide. Oxides' gaps may be further off.", "relaxation_energies": "Missed. 20 were too large by 0.17 eV on average (53% of the measured mean), as an offset and not a factor, and the other hybrids' were larger still. In GaN about 0.07 eV of that comes from how the measured ones are defined. Changes within a host were good to 28%, and those over 0.1 eV had the right sign in 96% of pairs. Ten phonon energies were 37% too low, largely as they leave out the ions beyond the cell.", "light": "Missed. All 16 energies were too low, by 0.45 eV on average (17%; DD-r²SCAN's missed by 12% and HISS's by 11%) and by up to 1.3 in ZnO, though changes over 0.2 eV within a host all had the right sign. Ten widths in GaN were within 11% on average, but their order was unreliable.", "cross_sections": "Missed badly. 30 of 44 got a value. The 16 that release under three times their relaxation energy were off by a median factor of 10, and by up to 10⁵. The other 14 were off by a median factor of about 6,000, and by up to 10¹⁰ or more, nearly all too low, as were all 7 at attractive centres.", "barriers": "Missed. The cross-sections' own had a value for only 11, which missed by 0.02 eV on average, or as much as their size. Of the 16 classical barriers on the curves, 8 were under 0.1 eV, and the rest were 0.12 to 2.3 eV. So a high barrier or a small cross-section here doesn't show that the real capture is slow."}, "known_error": "A random sample, of 69 levels of 25 defects, was repeated in HSE06 in a cell about twice as large, at one k-point. In gaps over 2 eV the levels moved by 0.3% of the gap on average, the relaxation energies by 1.5% of their mean and the barriers by 5% of theirs. In narrower gaps those were 1.3%, 7% and 27%, the last mostly in a few cases. Cross-sections typically moved under twofold, but at worst by over 10⁵ (in Ge). By the later, fuller set of those repeats, about one in nine distances between the minima, and one in seven Huang–Rhys factors, moved by 10% or more. Searching 26 crossings in all coordinates changed their barriers by about 20% of their mean, and lowered 5 by over 0.1 eV. In a small cell, VASP's HSE06 repeated 172 sums of the two relaxation energies to 0.3% of their mean in the wider gaps, and to 0.5% in the narrower. In one more it ended in another electronic state, and was 55% higher. A barrier that rests on an extended curve is rough. Searching 47 defects again, with three times the random moves, found a state that was over 0.1 eV lower at 5 of their 154 stable charges (3%), all in oxides.", "definitions": "Q is the mass-weighted distance along the straight line from the higher charge's minimum (x = 0) to the lower's (x = 1). A charge's relaxation energy is its energy at the other's structure above its own minimum. Its phonon energy is from the cell's curvature along Q about that minimum, and its Huang–Rhys factor counts the phonons in its relaxation. A barrier on the curves is the least classical energy at which the two states meet, with the carrier at its band's edge. Tunnelling or a crossing off the line can make a real activation energy far lower, and a repulsive centre's field adds to it. Marcus's is (released − λ)²/4λ, for the mean relaxation energy λ, where the two are within twofold. A capture is inverted if it releases more than the final charge's relaxation energy. Light's energies are vertical ones, between the level and that band's edge. They're given where they lie in the gap and both charges keep the carrier on the defect, and don't show that it glows. A width is at half height, for a Gaussian. It takes one vibration along the line for all those in the cell, and so is narrower than they would give wherever soft and stiff ones both take part. A cross-section is for direct capture by many phonons alone, into one final structure, and is the coefficient over √(3kT/m), with the density-of-states mass. It leaves out capture through excited or hydrogen-like states, other vibrations, Auger capture and light, so a real one can be far larger. The carrier is taken to be in its band, though many oxides trap holes by themselves. A host's atom between the sites, with an empty site beside it, has sometimes just swung aside by about 1 Å, with its bonds whole. A small v is a vacancy.", "notes_with_values_in_HSE06_unless_they_name_another_method": ["Some of these results are doubtful; see the notes after them."], "band_gap_eV": {"HSE06": 7.82, "DD-r²SCAN": 10.58, "HISS": 8.97, "r²SCAN": 6.61}, "level_above_valence_band_eV": {"HSE06": 7.72, "DD-r²SCAN": 9.42, "HISS": 8.57, "r²SCAN": 6.75}, "distance_between_the_minima_u½Å": {"HSE06": 11.83, "DD-r²SCAN": 10.01, "HISS": 10.12, "r²SCAN": 11.94}, "longest_move_of_an_atom_Å": {"HSE06": 1.2, "DD-r²SCAN": 1.06, "HISS": 1.1, "r²SCAN": 1.21}, "part_of_each_relaxation_energy_from_ions_beyond_the_cell_eV": 0.33, "states": [{"charge": -2, "net_spin_μB": 0, "structure_in_HSE06": "One O lies between the sites, with 1 Si at 1.57 Å and 1 Pd at 2.00 Å. One Pd lies on a 4-fold site of Si, with 4 O at 2.00 to 2.01 Å. A 2-fold site of O is empty, 1.08 Å from the O and 1.61 Å from the Pd. Those two atoms are 2.00 Å apart.", "relaxation_energy_eV": {"HSE06": 2.74, "DD-r²SCAN": 1.91, "HISS": 1.88, "r²SCAN": 2.6}, "phonon_energy_meV": {"HSE06": 22, "DD-r²SCAN": 19, "HISS": 19, "r²SCAN": 23}, "Huang_Rhys_factor": {"HSE06": 110.0, "DD-r²SCAN": 86.0, "HISS": 82.0, "r²SCAN": 100.0}}, {"charge": -3, "net_spin_μB": 1, "structure_in_HSE06": "One O lies between the sites, with 2 Si at 1.64 to 1.96 Å and 1 Pd at 2.11 Å. One Pd lies 0.57 Å from a 4-fold site of Si, with 4 O at 2.06 to 2.36 Å and 1 Si at 2.42 Å. A 2-fold site of O is empty, 1.12 Å from the O and 1.25 Å from the Pd. Those two atoms are 2.11 Å apart.", "relaxation_energy_eV": {"HSE06": 1.63, "DD-r²SCAN": 1.89, "HISS": 1.84, "r²SCAN": 1.53}, "phonon_energy_meV": {"HSE06": 22, "DD-r²SCAN": 18, "HISS": 18, "r²SCAN": 24}, "Huang_Rhys_factor": {"HSE06": 61.0, "DD-r²SCAN": 91.0, "HISS": 86.0, "r²SCAN": 52.0}}], "electron_capture": {"reaction": "Pd_Si(-2) + e⁻ → Pd_Si(-3)", "centre": "repulsive", "energy_released_eV": {"HSE06": 0.1, "DD-r²SCAN": 1.16, "HISS": 0.41, "r²SCAN": -0.14}, "Marcus's_barrier_eV": {"HSE06": 0.5, "DD-r²SCAN": 0.07, "HISS": 0.28, "r²SCAN": 0.59}, "absorbed_light_that_frees_the_carrier_eV": {"HSE06": 2.84, "DD-r²SCAN": 3.07, "HISS": 2.29, "r²SCAN": 2.45}, "doubts_on_the_cross_section": "A point charge overstates the repulsion of so heavy or weakly screened a carrier.", "direct_multiphonon_cross_section_at_300_K_cm²": {"HSE06": "under 1e-24", "r²SCAN": "under 1e-24"}, "in_HSE06": {"coupling_eV_per_u½Å": 0.018, "coupling_taken_at": "Pd_Si(-3)", "Sommerfeld_factor_at_300_K": 1.3e-08}}, "hole_capture": {"reaction": "Pd_Si(-3) + h⁺ → Pd_Si(-2)", "centre": "attractive", "energy_released_eV": {"HSE06": 7.72, "DD-r²SCAN": 9.42, "HISS": 8.57, "r²SCAN": 6.75}, "barrier_on_the_curves_eV": {"HSE06": "over 2.5", "DD-r²SCAN": "over 2.5", "HISS": "over 2.5", "r²SCAN": "over 2.5"}, "Marcus's_barrier_eV": {"HSE06": "over 2.5", "DD-r²SCAN": "over 2.5", "HISS": "over 2.5", "r²SCAN": "over 2.5"}, "emitted_light_eV": {"HSE06": 4.98, "DD-r²SCAN": 7.51, "HISS": 6.69, "r²SCAN": 4.15}, "its_width_at_0_K_eV": {"HSE06": 0.55, "DD-r²SCAN": 0.54, "HISS": 0.53, "r²SCAN": 0.53}, "doubts_on_the_cross_section": "An attractive centre often captures much faster through its hydrogen-like states.", "direct_multiphonon_cross_section_at_300_K_cm²": {"HSE06": "under 1e-24", "r²SCAN": "under 1e-24"}, "in_HSE06": {"coupling_eV_per_u½Å": 0.006, "coupling_taken_at": "Pd_Si(-2)", "Sommerfeld_factor_at_300_K": 190.0}}, "agreement_between_methods": {"the_level_lies": {"in the gap's upper half": "HSE06, DD-r²SCAN and HISS", "outside the gap": "r²SCAN"}, "the_lower_barrier_on_the_curves_is": {"the electron's": "HSE06, DD-r²SCAN, HISS and r²SCAN"}, "the_electron's_capture_is": {"not inverted": "HSE06, DD-r²SCAN, HISS and r²SCAN"}, "the_hole's_capture_is": {"inverted": "HSE06, DD-r²SCAN, HISS and r²SCAN"}, "range_of_λ_among_the_hybrids_as_percent_of_its_mean": 16}, "atoms_in_HSE06": {"orbital_that_takes_the_carrier": "By Löwdin's projections at x = 0.5 and one k-point, which can make like atoms differ, it has 62% on Pd1 (mostly d), 8% on O2 (mostly p), 7% on O3 (mostly p), 6% on O1 (mostly p) and 6% on O4 (mostly p), and 0% on the half of the atoms that is furthest from the defect.", "bonds_and_near_distances_that_change_most_Å_from_-2_to_-3": ["Si3–O4 2.988 → 1.959", "Si2–Pd1 3.028 → 2.424", "O2–Pd1 2.001 → 2.361", "O3–Pd1 2.005 → 2.203", "Si3–O5 1.624 → 1.780", "O4–Pd1 2.008 → 2.108"], "columns": "atom | place at x = 0, in Å from the defect's middle | move to x = 1, in Å | moments at x = 0 and 1, in μB | Bader charges likewise", "nearest_atoms": ["O1 | 0.31 0.47 -0.73 | -0.56 0.41 0.56 | 0.00 0.04 | -1.45 -1.51", "Pd1 | 0.10 -0.94 0.67 | -0.28 0.23 0.46 | 0.00 0.79 | 0.96 0.61", "Si1 | -1.08 1.00 -1.23 | -0.29 0.19 0.04 | 0.00 0.01 | 3.31 3.31", "O2 | 1.35 0.00 1.93 | 0.81 -0.34 -0.81 | 0.00 0.01 | -1.46 -1.58", "O3 | -0.41 -2.31 -0.70 | 0.23 0.10 0.23 | 0.00 0.07 | -1.45 -1.54", "O4 | -0.80 -1.95 2.14 | 0.30 -0.10 0.57 | 0.00 0.02 | -1.46 -1.55", "Si2 | -2.21 -1.41 2.56 | 0.22 0.02 0.02 | 0.00 0.01 | 3.32 3.23", "Si3 | 1.03 -3.10 4.21 | -0.23 0.18 -0.30 | 0.00 0.00 | 3.35 3.35", "O5 | 2.03 -3.75 5.31 | -0.12 0.06 -0.25 | 0.00 0.00 | -1.68 -1.66"]}, "curves_in_HSE06": {"columns": "x | Q in u½Å | the cell's energy in eV above its own minimum, of Pd_Si(-2) | of Pd_Si(-3). Brackets mark a point that the curve leaves out, as one charge's electrons are changing their state there or before it, and a dash one that wasn't obtained.", "points": ["-0.48 | -5.66 | 2.603 | 3.578", "-0.36 | -4.25 | 1.410 | 2.573", "-0.25 | -2.90 | 0.621 | 1.910", "-0.14 | -1.67 | 0.192 | 1.535", "0.00 | 0.00 | 0.000 | 1.302", "0.10 | 1.18 | 0.075 | 1.257", "0.20 | 2.37 | 0.260 | 1.242", "0.30 | 3.55 | 0.501 | 1.200", "0.40 | 4.73 | 0.757 | 1.100", "0.50 | 5.92 | 1.004 | 0.935", "0.60 | 7.10 | 1.239 | 0.719", "0.70 | 8.28 | 1.470 | 0.479", "0.80 | 9.46 | 1.719 | 0.248", "0.90 | 10.65 | 2.018 | 0.071", "1.00 | 11.83 | 2.407 | 0.000", "1.14 | 13.54 | 3.233 | 0.204", "1.34 | 15.86 | 5.222 | 1.449", "1.43 | 16.95 | 6.734 | 2.660"]}, "host_crystal": {"primitive_cell_Å": ["4.9192 0.0000 0.0000", "-2.4596 4.2602 0.0000", "0.0000 0.0000 5.4160"], "supercell_matrix": [[-2, 1, 0], [-2, -3, 0], [2, 1, 2]], "nearest_image_Å": 13, "means_over_directions_in_r²SCAN": {"optical_permittivity": 2.4, "static_permittivity": 4.5, "mean_longitudinal_optical_phonon_meV": 124}, "masses_of_one_band_and_valley_in_HSE06": {"electron": {"density_of_states": 0.49, "harmonic_mean": 0.49}, "hole": {"density_of_states": 4.2, "harmonic_mean": 3.0}}}, "notes_on_the_results": {"notes_with_values_in_HSE06_unless_they_name_another_method": ["At the other charge's structure Pd_Si(-2) has a lower electronic state than the one whose values are given: by 0.14 eV in HSE06 (net spin 0 μB), 0.62 eV in DD-r²SCAN (net spin 2 μB), 0.28 eV in HISS (net spin 2 μB) and 0.13 eV in r²SCAN (net spin 0 μB).", "In HSE06, DD-r²SCAN, HISS and r²SCAN the charge correction of Pd_Si(-3) is large or fits poorly, so the level is less sure.", "In HSE06, DD-r²SCAN, HISS and r²SCAN an atom moves by over 0.6 Å, so one straight vibration describes the change only roughly.", "In DD-r²SCAN and HISS an atom ended over 0.25 Å from its start, so the values are for another structure than HSE06's.", "In r²SCAN the level lies outside the gap, so one of the two charges would give up its carrier to a band.", "In r²SCAN the relaxation energy of Pd_Si(-3) is from a calculated point that the curves leave out, where the carrier has partly spread. The extended curve passes above it, at 1.69 eV, since the spreading lowers that point and the extension can overshoot.", "A level that involves a strongly relaxed state can depend on the cell. "]}, "run_times": ["HSE06 relaxation and search for lower electronic states in our DFT code, 3 runs (144 atoms): 22 to 28 s each on one H200.", "HSE06 in our DFT code: both charges' relaxations, the points of both curves, and the searches for lower electronic states (144 atoms): 198 s on one H200.", "HSE06 relaxation of the perfect supercell, and band edges in the primitive cell, in our DFT code (144 atoms): 15 s on one H200.", "HSE06 electron–phonon couplings with the band edges in our DFT code (144 atoms): 116 s on one H200.", "DD-r²SCAN in our DFT code: both charges' relaxations, the points of both curves, and the searches for lower electronic states (144 atoms): 364 s on one H200.", "DD-r²SCAN relaxation of the perfect supercell, and band edges in the primitive cell, in our DFT code (144 atoms): 14 s on one H200.", "HISS in our DFT code: both charges' relaxations, the points of both curves, and the searches for lower electronic states (144 atoms): 235 s on one H200.", "HISS relaxation of the perfect supercell, and band edges in the primitive cell, in our DFT code (144 atoms): 24 s on one H200.", "r²SCAN in our DFT code: both charges' relaxations, the points of both curves, and the searches for lower electronic states (144 atoms): 695 s on 32 vCPUs (AMD EPYC).", "r²SCAN relaxation of the perfect supercell, and band edges in the primitive cell, in our DFT code (144 atoms): 10 s on 32 vCPUs (AMD EPYC)."]}